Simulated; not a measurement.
{"formula": "K2Cu2ZrTe4", "space_group": "C222", "property": "electric field gradients and quadrupole couplings", "method": {"name": "r²SCAN+rVV10", "program": "dft", "known_error": "In our tests on 74 crystals, 83 quadrupole couplings of various elements lay typically 10% from the measured ones, and within 25% four times in five, though small ones can be far off."}, "notes": ["The gradients are for atoms at rest. Vzz is the tensor's principal value of largest size. A coupling is the size of eQVzz/h, for the isotope's tabulated quadrupole moment Q (Stone, IAEA, INDC(NDS)-0833, 2021). A site's number counts its element's sites in the structure's order.", "Spin–orbit coupling is left out, which can move the gradients at and beside Te. In our tests it moved some heavy elements' by next to nothing, and Bi's in Bi₂Se₃ by over half.", "The remaining notes are on the crystal's structure and ground state.", "r²SCAN+rVV10 puts Cu's and Ag's filled d levels too high, so such a compound's gap is typically 0.6 to 1.1 eV too narrow, and can close."], "caution": "The crystal's structure or ground state is in some doubt; see the notes after the results.", "values": {"sites": {"K": {"Vzz_1e21_V_per_m2": -0.36, "asymmetry": 0.16, "isotope": "39K", "quadrupole_coupling_size_MHz": 0.529, "highest_NQR_line_MHz": 0.266}, "Cu1": {"Vzz_1e21_V_per_m2": 1.27, "asymmetry": 0.49, "Vzz_axis": "along b", "isotope": "63Cu", "quadrupole_coupling_size_MHz": 6.74, "highest_NQR_line_MHz": 3.5}, "Cu2": {"Vzz_1e21_V_per_m2": 1.27, "asymmetry": 0.47, "Vzz_axis": "along b", "isotope": "63Cu", "quadrupole_coupling_size_MHz": 6.78, "highest_NQR_line_MHz": 3.51}, "Zr": {"Vzz_1e21_V_per_m2": 2.91, "asymmetry": 0.02, "isotope": "91Zr", "quadrupole_coupling_size_MHz": 12.4, "highest_NQR_line_MHz": 3.72}, "Te": {"Vzz_1e21_V_per_m2": 16.6, "asymmetry": 0.78}}}, "structure": {"cell": {"a": 6.124, "b": 14.365, "c": 6.12}, "sites": [["K", "4k", 0.25, 0.25, 0.2444], ["Cu", "2a", 0, 0, 0], ["Cu", "2c", 0.5, 0, 0.5], ["Zr", "2b", 0, 0.5, 0], ["Te", "8l", 0.2391, 0.1062, 0.7389]], "relaxed_in": "r²SCAN+rVV10", "starting_structure": "a calculated one, made by putting other elements into a structure from the Materials Project or the Crystallography Open Database and relaxing it with the learned potential PET-OMat"}, "ground_state": {"method": "r²SCAN+rVV10", "program": "dft", "energy_above_hull_meV_per_atom": 14, "magnetic_order": "none"}, "notes_on_the_results": {"notes": ["By Löwdin's projections, Cu1's d orbitals hold 9.81 electrons, and dxy + dx²−y² − (dxz + dyz)/2 − dz² is −0.01, with z along the axis of Vzz; Cu2's d orbitals hold 9.81 electrons, and dxy + dx²−y² − (dxz + dyz)/2 − dz² is −0.01, with z along the axis of Vzz. These counts move charge from anions to cations, so they compare only between sites with like neighbours, and to about 0.03 electron. A positive imbalance makes Vzz more positive, but uneven p orbitals, which aren't counted, often outweigh it.", "The remaining notes are on the crystal's structure and ground state.", "The crystal lies 14 meV per atom above another structure of this formula, one from Alexandria in space group C2/m."]}, "run_times": {"this_property": ["r²SCAN+rVV10 single point with electric field gradients (9 atoms, 144 k-points): 60 s on 4 vCPUs (Intel Xeon).", "r²SCAN+rVV10 single point (9 atoms, 144 k-points): 80 s on 4 vCPUs (Intel Xeon).", "Together these used 9.3 vCPU-minutes."]}}